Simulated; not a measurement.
{"formula": "Ca3PtO6", "space_group": "R-3", "property": "orbital make-up of the electronic states", "method": {"name": "r²SCAN, with Löwdin's projections of the states", "program": "our DFT code", "known_error": "In our tests on 61 crystals, our DFT code and VASP agreed within 0.05 eV on a centre and 1 point on a share nine times in ten, but another choice of orbitals often changes a share by 10 to 60% of itself, and typically moves a centre by 0.1 eV, or by 0.3 for an early metal's d and 0.7 for a metal's p."}, "notes": ["Our DFT code projects the states on free atoms' orbitals, made orthogonal by Löwdin's method, and our own script averages over energy, so counts and shares are approximate.", "A shell's centre is the mean energy of the middle 80% of its filled states, over all its element's atoms, and its marks are the means around their 10% and 90% points. Its count includes its share of the bonds, so a formally empty shell has one too.", "What a shell has below the lowest energy that is counted, as in the 2s bands of N, O and F, is left out, so its count can be short.", "Energies are from the Fermi level, and states are counted down to −12 eV. A shell may have gaps between its marks, so its centre is a mean and needn't be a level. Weight in a distant band can pull a mark far out, and the centre too.", "Densities of states are of both spins, and are converged to about 5%, except beside narrow peaks and in dips. Those at the Fermi level are averaged over about 0.1 eV, so beside a steep edge they take in its tail.", "The rest of the states lies in shells that aren't named, such as most elements' outer s, or in no orbital, as between the atoms. Most metals' empty p shells aren't projected on, so their neighbours' counts and shares take in part of that weight.", "The empty d shell of Ca is projected on for the shares, and not for the counts.", "The d shell of Ca is wide enough to take in part of the neighbours' states, so its weight at the Fermi level can be too high.", "These states are calculated without spin–orbit coupling, which would split Pt 5d.", "The remaining notes are on the crystal's structure and ground state.", "Without a U, r²SCAN can turn an insulating oxide or halide with moments into a metal.", "The magnetic orders were compared without spin–orbit coupling, which is strong on Pt, and can change which is lowest.", "r²SCAN can give a metal moments that are too large, or that the real one lacks, and can choose the wrong order."], "caution": "The crystal's structure or ground state is in some doubt; see the notes after the results.", "structure": {"cell": {"a": 9.389, "c": 10.899}, "sites": [["Ca", "18f", 0.0419, 0.2692, 0.2023], ["Pt", "3a", 0, 0, 0], ["Pt", "3b", 0, 0, 0.5], ["O", "18f", 0.0268, 0.1872, 0.4028], ["O", "18f", 0.0273, 0.1806, 0.8945]], "relaxed_in": "r²SCAN", "starting_structure": "a calculated one from the Open Quantum Materials Database"}, "values": {"filled_shells": {"Pt 5d": {"electrons_per_atom": 7.0, "centre_eV": -5.23, "lower_mark_eV": -6.3, "upper_mark_eV": -0.6}, "O 2p": {"electrons_per_atom": 5.1, "centre_eV": -2.36, "lower_mark_eV": -5.6, "upper_mark_eV": -0.8}}, "states_at_the_fermi_level_per_eV_per_atom": 0.56, "mean_states_per_eV_per_atom_in_ranges_from_the_fermi_level": {"−1.5 to 0 eV": 0.77, "−0.3 to 0 eV": 0.34, "0 to 0.3 eV": 0.53, "0 to 1.5 eV": 0.13}, "shares_at_the_fermi_level_percent": {"O 2p": 57, "Pt 5d": 35, "Ca 3d": 5, "the rest": 4}, "states_at_the_fermi_level_per_eV_per_atom_of_its_element": {"Ca 3d": 0.088, "Pt 5d": 1.93, "O 2p": 0.53}}, "ground_state": {"method": "r²SCAN", "program": "our DFT code", "energy_above_hull_meV_per_atom": 63, "magnetic_order": "ferromagnetic"}, "notes_on_the_results": {"notes": ["Within 1.5 eV of the Fermi level the density of states, per eV and atom and averaged over about 0.1 eV, is highest (1.60) at −1.40 eV. It stays above half of that from −2.23 to −1.18 eV, which reaches beyond those 1.5 eV. Within 1.5 eV of the Fermi level it is lowest (0.000) at the upper end of that range.", "The remaining notes are on the crystal's structure and ground state.", "Spin–orbit coupling takes the ground state's density of states at the Fermi level from 0.56 to 0.30 per eV per atom. So large a change may come from a sharp peak, and is then unreliable.", "By the formula's charges, its Pt has four 5d electrons, and in an octahedron spin–orbit coupling usually leaves such an ion with no moment (J = 0). So the real crystal may well have no moments on Pt, and no order of them. In our tests K₂OsBr₆ and Ba₂YIrO₆ kept their moments even with the coupling, though both are really non-magnetic (Warzanowski et al., doi:10.1103/PhysRevB.108.125120, 2023; and Hammerath et al., arXiv:1707.06027, 2017).", "Spin–orbit coupling takes the ground state's largest spin moment from 0.63 to 0.43 μB."]}, "run_times": {"this_property": ["Our DFT code, r²SCAN single point with density of states, 2 runs (20 atoms, 6×6×6 k-mesh, 10×10×10 k-mesh for the density of states, spin-polarised): 82 s each on 16 vCPUs (AMD EPYC).", "Of these, the runs added for the analysis of the shells (methods run: r²SCAN) used 22 vCPU-minutes.", "Of these, the runs added for the analysis of the Fermi level (methods run: r²SCAN) used 22 vCPU-minutes.", "A calculation may also rest on runs that weren't added for it."]}}